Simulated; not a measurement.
{"formula": "KAgHfSeS2", "space_group": "P2_1/m", "property": "Bader charges", "method": {"name": "r²SCAN, with Bader's analysis of the density", "program": "our DFT code", "known_error": "In our tests on over 100 crystals, our DFT code's and VASP's mean charges of an element differed by 0.01 e in the median, and by about 0.3 e at most, in perchlorates, where our DFT code's match a calculation with all the electrons."}, "notes": ["Sites are numbered by element in the order of the structure's list, and are given only where an element's atoms differ by 0.05 e or more.", "A Bader charge is not an oxidation state: in a salt it's usually smaller, and in an alloy it also counts how the atoms share the space.", "Our own script averages the atoms' charges, and gives any maximum of the density on a bond between two like atoms of a non-metal or metalloid to those atoms.", "The values leave out spin–orbit coupling.", "The remaining notes are on the crystal's structure and ground state.", "r²SCAN puts Cu's and Ag's filled d levels too high, so such a compound's gap is typically 0.6 to 1.1 eV too narrow, and can close."], "values": {"mean_charges_e": {"K": 0.84, "Ag": 0.2, "Hf": 2.22, "Se": -0.87, "S": -1.19}, "charges_of_unlike_sites_e": {"S1": -1.14, "S2": -1.24}, "mean_basin_volumes_Å3": {"K": 21.3, "Ag": 19.0, "Hf": 12.6, "Se": 33.4, "S": 29.1}}, "structure": {"cell": {"a": 8.288, "b": 3.843, "c": 9.591, "beta": 108.88}, "sites": [["K", "2e", 0.2283, 0.25, 0.256], ["Ag", "2e", 0.0708, 0.25, 0.6062], ["Hf", "2e", 0.6799, 0.25, 0.1536], ["Se", "2e", 0.7246, 0.25, 0.4388], ["S", "2e", 0.1254, 0.25, 0.8768], ["S", "2e", 0.5407, 0.25, 0.8685]], "relaxed_in": "r²SCAN", "starting_structure": "a calculated one from the Open Quantum Materials Database"}, "ground_state": {"method": "r²SCAN", "program": "our DFT code", "energy_above_hull_meV_per_atom": 9, "magnetic_order": "none"}, "run_times": {"this_property": ["Our DFT code, r²SCAN single point with Bader charges (12 atoms, 140 k-points): 55 s on 4 vCPUs (Intel Xeon)."]}}